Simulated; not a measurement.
{"formula": "CoC2N4H2", "space_group": "Pnnm", "property": "refractive index and optical absorption", "method": {"name": "r²SCAN by independent particles, moved to HSE06's gap, without excitons, local fields, phonons or spin–orbit coupling", "program": "dft", "known_error": "We have no test on magnets, and in our tests on 54 other crystals with direct gaps over 1.2 eV, it missed the refractive index measured below the gap by 3% on average."}, "notes": ["HSE06 can open a false gap in a magnetic chalcogenide, pnictide or intermetallic compound of V, Cr, Fe, Co or Ni that is really a metal, or make a real gap far too wide: in one of our tests three times the measured one.", "The onsets share the error of HSE06's gap. In our tests on 44 magnetic insulators of 3d metals, HSE06 missed the measured gap, mostly an edge of absorption, by 0.7 eV on average, and was usually too wide.", "The remaining notes are on the crystal's structure and ground state.", "r²SCAN can choose the wrong magnetic order, or give one to a crystal that really has none."], "caution": "Some of these results are doubtful; see the notes after them.", "values": {"refractive_index_at_long_wavelengths": 1.83, "electronic_permittivity": 3.36, "refractive_index_at_589_nm": 1.87, "refractive_index_at_589_nm_by_polarisation": {"along a": 1.86, "along b": 2.07, "along c": 1.66}, "birefringence_at_long_wavelengths": 0.391, "birefringence_at_589_nm": 0.407, "abbe_number": 32, "onset_of_direct_absorption_at_1_per_μm_eV": 3.76, "onset_above_band_gap_eV": 0.43, "onset_of_direct_absorption_at_10_per_μm_eV": 4.34, "direct_absorption_at_589_nm_per_μm": 0, "efficiency_of_an_ideal_solar_cell_0.5_μm_thick_by_direct_absorption_percent": 0.6}, "structure": {"cell": {"a": 6.581, "b": 8.629, "c": 3.261}, "sites": [["Co", "2a", 0, 0, 0], ["C", "4g", 0.1692, 0.3457, 0], ["N", "4g", 0.0766, 0.2299, 0], ["N", "4g", 0.2823, 0.469, 0], ["H", "4g", 0.1994, 0.5688, 0]], "relaxed_in": "r²SCAN", "starting_structure": "a calculated one from the Materials Project"}, "ground_state": {"method": "r²SCAN", "program": "dft", "energy_above_hull_meV_per_atom": 173, "magnetic_order": "ferromagnetic"}, "notes_on_the_results": {"notes": ["Every transition is moved up by 2.55 eV, which makes the least direct gap 3.46 eV, as in HSE06. The band gap in HSE06 is 3.33 eV, and without a phonon or the flip of a spin nothing is absorbed between the two.", "The transition across r²SCAN's least direct gap, at Γ, is forbidden or nearly so: its Kane energy 2|p|²/m is under 0.01 eV. The first transition at that point whose mean Kane energy is 1 eV or more lies 2.31 eV higher.", "Direct absorption that is under 1 per μm, but can still matter in a thick piece, begins at the least direct gap of 3.46 eV.", "Some polarisation reaches 1 per μm at 3.61 eV, and at 3.97 eV all of them do, a spread of 0.36 eV. By axis, it is first reached at 3.86 eV along a, 3.97 eV along b and 3.61 eV along c.", "Up to 10 eV, the mean ε₂, smoothed by 0.1 eV, has 5 peaks, of which the lowest in energy and the most prominent are 0.74 at 4.4 eV, 1.5 at 5.2 eV, 3.7 at 8.2 eV and 4.2 at 9.7 eV.", "The shift exceeds the gap that it corrects, so the strength of the absorption near the edge is uncertain. Where that absorption is strong, the index is uncertain too, even at long wavelengths. In a magnet one shift for all transitions is crude, and those within an ion's own shell, which colour many such crystals, are missing.", "The remaining notes are on the crystal's structure and ground state.", "Without a U, the gap in r²SCAN of a compound with moments on an open d shell can be several times too narrow."]}, "run_times": {"this_property": ["HSE06 single point (18 atoms, 48 k-points, spin-polarised): 34 s on 16 vCPUs (AMD EPYC).", "r²SCAN single point with independent-particle optics (18 atoms, 384 k-points, 105 bands, k·p interpolation between the k-points, spin-polarised): 55 s on 16 vCPUs (AMD EPYC).", "r²SCAN single point with independent-particle optics (18 atoms, 384 k-points, 1 k-point for the optics, 33 empty bands, spin-polarised): 41 s on 16 vCPUs (AMD EPYC).", "Together these used 35 vCPU-minutes."]}}